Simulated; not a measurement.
{"formula": "BaPtV2O8", "space_group": "C2/m", "property": "effective masses", "method": {"name": "r²SCAN without spin–orbit coupling or phonons, as the bare bands' conductivity masses, averaged over each edge's carriers at 300 K", "program": "The DFT code and BoltzTraP2 26.3.1", "known_error": "We have no test on the edges of a gap that may lie between d levels, whose masses depend strongly on the functional."}, "notes": ["A carrier's mass is the harmonic mean over directions.", "The distance to the next band is the least at one k-point, among the states within 0.1 eV of the edge.", "Spin–orbit coupling on its heavy atoms can change the masses markedly.", "Values are capped at 50 mₑ. A heavier mass is only rough, and the interpolation's noise can make it far too light.", "Coordinates of k are in the reciprocal axes of the conventional cell.", "The remaining notes are on the crystal's structure and ground state.", "In our tests on thirteen oxides of pentavalent V, the gap in r²SCAN was from 13% narrower than the measured one to 30% wider, and more often wider."], "values": {"electron_mass_mₑ": 1.8, "electron_masses_by_direction_mₑ": {"along b": 1.1, "at 4° from a": 1.5, "at 4° from the normal to the ab plane": 9.9}, "electron_density_of_states_mass_mₑ": 3.4, "effective_density_of_conduction_states_at_300_K_per_cm3": 1.6e+20, "conduction_bottom_at": "near k = (0.43, 0, 0.07)", "distance_to_the_next_conduction_band_eV": 0.22, "hole_mass_mₑ": 2.5, "hole_masses_by_direction_mₑ": {"along b": 1.2, "along c": 2.8, "normal to the bc plane": "over 50"}, "hole_density_of_states_mass_mₑ": 6.2, "effective_density_of_valence_states_at_300_K_per_cm3": 3.9e+20, "valence_top_at": "zone-boundary point k = (0.5, 0.5, −0.5)", "distance_to_the_next_valence_band_eV": 0.33}, "structure": {"cell": {"a": 8.523, "b": 5.591, "c": 7.656, "beta": 94.34}, "sites": [["Ba", "2a", 0, 0, 0], ["Pt", "2c", 0, 0, 0.5], ["V", "4i", 0.3744, 0, 0.702], ["O", "4i", 0.2293, 0, 0.5388], ["O", "4i", 0.3129, 0, 0.902], ["O", "8j", 0.009, 0.2422, 0.3107]], "relaxed_in": "r²SCAN", "starting_structure": "a calculated one, made by putting other elements into a structure from the Materials Project or the Crystallography Open Database and relaxing it with the learned potential PET-OMat"}, "ground_state": {"method": "r²SCAN", "program": "dft", "energy_above_hull_meV_per_atom": 0, "magnetic_order": "none"}, "notes_on_the_results": {"notes": ["Holes, whose edge lies at the zone-boundary point k = (0.5, 0.5, −0.5): 1.17 mₑ along b, 2.77 along c and 160 normal to the bc plane, with a harmonic mean of 2.46. Their density-of-states mass, with all bands and valleys, is 6.22 mₑ. At the edge's own wavevector, the next band lies 0.48 eV lower. Among the states within 0.1 eV of the edge, that vertical distance falls to about 0.33 eV."]}, "run_times": {"this_property": ["r²SCAN single point with band energies, 2 runs (12 atoms, 48 k-points): 7 s (bands at 1 k-point) and 12 s (bands at 88 k-points) on 4 vCPUs (AMD EPYC).", "r²SCAN single point with band energies, 4 runs (12 atoms, 48 k-points): from 9 s (bands at 262 k-points) to 23 s (bands at 295 k-points) on 16 vCPUs, summing to 58 s.", "BoltzTraP2, band interpolation and Boltzmann transport (12 atoms, 5 bands, 605 irreducible k-points): 9 s on 4 vCPUs (AMD EPYC).", "Together these used 17 vCPU-minutes."]}}